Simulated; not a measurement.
{"formula": "SbPS", "space_group": "P1", "property": "electronic permittivity and Born charges", "method": {"name": "HSE06 perturbation theory, with the ions held, on the structure from r²SCAN+rVV10", "program": "dft", "known_error": "In our tests of HSE06 on 19 crystals without moments, the electronic permittivity was typically 2% from the measured one, and at worst 35% too low."}, "notes": ["The indices and the reflectance, at normal incidence, hold well below the gap and above the vibrations, and the polarisability is by Clausius and Mossotti's relation. A single permittivity is a mean over directions, and the single index and the reflectance follow from the mean electronic permittivity. The principal indices are listed lowest first, and the birefringence is their spread.", "Tensors have x along a and y in the plane of a and b, and a Born tensor is that of the atom at its site's listed position, with a row for each direction of the field. An element's sites are numbered in the structure's order.", "The structure's stability wasn't tested in HSE06.", "The values leave out spin–orbit coupling.", "The remaining notes are on the crystal's structure and ground state.", "Without spin–orbit coupling, a narrow gap in r²SCAN+rVV10 of a compound of Sb, Te, Hg or Tl can be too wide as well as too narrow.", "With spin–orbit coupling a gap in r²SCAN+rVV10 is usually too narrow, so it needn't be nearer the real one than the gap without."], "caution": "Some of these results are doubtful; see the notes after them.", "structure": {"cell": {"a": 4.489, "b": 5.97, "c": 6.782, "alpha": 107.88, "beta": 91.25, "gamma": 112.28}, "sites": [["Sb", "1a", 0, 0, 0], ["Sb", "1a", 0.4163, 0.5598, 0.733], ["P", "1a", 0.0451, 0.5843, 0.0148], ["P", "1a", 0.4381, 0.703, 0.2799], ["S", "1a", 0.1951, 0.7753, 0.542], ["S", "1a", 0.7427, 0.0888, 0.3142]], "relaxed_in": "r²SCAN+rVV10", "starting_structure": "a calculated one from the Alexandria database"}, "values": {"electronic_permittivity": 8.88, "refractive_index": 2.98, "principal_refractive_indices": [2.795, 3.0, 3.136], "birefringence": 0.341, "reflectance_below_the_gap": 0.248, "electronic_polarisability_Å3_per_formula_unit": 13.7, "electronic_permittivity_tensor": [[9.0, -0.49, 0.07], [-0.49, 8.43, -0.79], [0.07, -0.79, 9.22]], "born_charges_e": [{"site": "Sb1", "mean": 1.5, "tensor": [[1.75, -0.75, -1.03], [-0.33, 1.42, -0.26], [-0.66, -0.12, 1.32]]}, {"site": "Sb2", "mean": 1.86, "tensor": [[2.0, -0.15, 0.32], [-0.34, 1.19, -0.21], [0.78, -0.72, 2.4]]}, {"site": "P1", "mean": -1.21, "tensor": [[-1.1, 0.56, -0.27], [0.59, -1.43, 0.48], [-0.2, 0.04, -1.1]]}, {"site": "P2", "mean": 1.16, "tensor": [[0.49, 1.15, 0.29], [0.25, 0.99, -0.84], [-0.69, -0.63, 2.01]]}, {"site": "S1", "mean": -1.82, "tensor": [[-1.55, 0.32, 0.41], [-0.08, -0.97, 0.83], [0.59, 1.18, -2.93]]}, {"site": "S2", "mean": -1.49, "tensor": [[-1.6, -1.13, 0.27], [-0.09, -1.19, -0.01], [0.18, 0.26, -1.69]]}]}, "ground_state": {"method": "r²SCAN+rVV10", "program": "dft", "energy_above_hull_meV_per_atom": 116, "magnetic_order": "none"}, "notes_on_the_results": {"notes": ["Light that passes straight through the layers has indices of 2.985 and 3.111, which differ by 0.126.", "Where the gap without exact exchange is narrow or closed, as it is here, HSE06's electronic permittivity can be far off."]}, "run_times": {"this_property": ["HSE06 single point (6 atoms, 60 k-points): 13 s on 16 vCPUs (Intel Xeon).", "HSE06 DFPT permittivity and Born charges with their ground state (6 atoms, 60 k-points, 96-point k-mesh for the field's response in a reduced basis, 1,344-point k-mesh for the sum of the electric susceptibility, 12-point k-mesh for the exact exchange in that response): 6.8 min on 32 vCPUs (AMD EPYC).", "Together these used 3.7 vCPU-hours."]}}